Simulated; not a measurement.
{"formula": "SrS3O9", "space_group": "P2_1", "property": "large polarons", "method": {"name": "r²SCAN, by Fröhlich's model and Feynman's solution of it, from the band masses, the Born charges and the vibrations at Γ", "program": "dft", "known_error": "In our tests on six simple semiconductors and halides, the electrons' coupling lay within 20% of the value that follows from measurements in five (listed by Devreese, arXiv:cond-mat/0004497) and was half of it in CuCl (whose measured phonon we took from memory), and holes, edges of d or f bands and compounds of Pb, Bi or Po weren't tested."}, "notes": ["Masses are in electron masses, at the polar phonons' energy from each band edge, and α is the Fröhlich coupling. The model leaves out short-range forces, which can trap a carrier whatever its α.", "Here k is in the reciprocal vectors of the cell that is given.", "The remaining notes are on the crystal's structure and ground state.", "The gap in r²SCAN is typically 20 to 30% too narrow, by our tests."], "caution": "Some of these results are doubtful; see the notes after them.", "structure": {"cell": {"a": 7.148, "b": 7.63, "c": 8.639, "beta": 125.76}, "sites": [["Sr", "2a", 0.072, 0, 0.3409], ["S", "2a", 0.055, 1.0012, 0.7429], ["S", "2a", 0.3063, 0.3975, 0.2221], ["S", "2a", 0.4626, 0.8457, 0.178], ["O", "2a", 0.0729, 0.8232, 0.6951], ["O", "2a", 0.2013, 0.5246, 0.3095], ["O", "2a", 0.1754, 0.4395, 1.0213], ["O", "2a", 0.0475, 0.1339, 0.6187], ["O", "2a", 0.2781, 0.2213, 0.2657], ["O", "2a", 0.2167, 1.0451, 0.9436], ["O", "2a", 0.3544, 0.854, 0.2761], ["O", "2a", 0.335, 0.4553, 0.7405], ["O", "2a", 0.5417, 0.46, 0.332]], "relaxed_in": "r²SCAN", "starting_structure": "a calculated one from the Alexandria database"}, "values": {"electron_frohlich_coupling": null, "electron_polaron_binding_meV": null, "electron_polaron_mass_m_e": null, "hole_frohlich_coupling": null, "hole_polaron_binding_meV": null, "hole_polaron_mass_m_e": null, "mean_longitudinal_polar_phonon_meV": null}, "ground_state": {"method": "r²SCAN", "program": "dft", "energy_above_hull_meV_per_atom": 21, "magnetic_order": "none"}, "notes_on_the_results": {"notes": ["A polar vibration is so soft that the coupling depends on small errors in the forces. The lowest polar one lies at 21 cm⁻¹, and its kinetic energy is 67% O and 25% S. Adding (2.5 meV)² to the square of each vibration's energy changes the coupling by more than our limit of 8%.", "ε∞ is 2.49 and ε₀ is too large to be sure of, and 1/ε∞ − 1/ε₀, as a mean over directions, is 0.273. The longitudinal polar modes that screen most lie between 8 and 165 meV. One mean stands for them only roughly. Of all this, only ε∞ counts as a value.", "Electrons, at the zone-boundary point k = (0.5, 0, −0.5): the conductivity mass is 11, and α uses ⟨√m⟩² = 13, over 2 bands. Summed over the polar modes, α is 23.97, and with a mean phonon of 31 meV the length √(ħ/2mω) is 3.1 Å. The polaron is bound by 1970 meV, and its mass is 160000. With the band's anisotropy, the coupling is taken to add to the polaron's mass as α = 29.35 would in a round band. The bands' mixing, which is left out, would make the polaron heavier. By direction and band, the masses run from about 3.1 to 48 or more, so one mass stands for them only roughly. The polaron's binding and mass are unsure, since so strongly coupled a carrier may well trap itself and hop, which a large polaron's model doesn't describe. None of these numbers for the electrons counts as a value, since they rest on that soft vibration.", "Holes, at the zone-boundary point k = (0, 0, 0.5): the conductivity mass is 6.3, and α uses ⟨√m⟩² = 6.5. Summed over the polar modes, α is 16.86, and with a mean phonon of 31 meV the length √(ħ/2mω) is 4.4 Å. The polaron is bound by 1020 meV, and its mass is 9600. The polaron's binding and mass are unsure, since so strongly coupled a carrier may well trap itself and hop, which a large polaron's model doesn't describe. None of these numbers for the holes counts as a value, since they rest on that soft vibration.", "The lowest vibration at Γ, at 21 cm⁻¹, is too near zero to tell whether the crystal would distort.", "The remaining notes are on the crystal's structure and ground state.", "The crystal's relaxation moved far from the starting structure."]}, "run_times": {"this_property": ["r²SCAN DFPT Γ-point phonons, permittivity and Born charges with their ground state (26 atoms, 30 k-points, further k-points of its own for the field's response): 2.3 min on 16 vCPUs (Intel Xeon).", "r²SCAN single point with band energies, 2 runs (26 atoms, 30 k-points, bands at 105 k-points): 34 to 56 s each on 16 vCPUs (Intel Xeon).", "Together these used 61 vCPU-minutes."]}}